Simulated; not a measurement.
{"formula": "Sc3Au3Sb4", "space_group": "I-43d", "property": "band gap", "method": {"name": "HSE06, without phonons or spin–orbit coupling, but for the values that name the coupling", "program": "dft", "known_error": "In our tests on 27 semiconductors to which it gave under 1 eV, HSE06 missed the measured gap by 0.2 eV on average."}, "notes": ["HSE06's band edges were sought on its k-mesh, at points where the ground state's bands lie at or near their edges, and where its own levels pointed to a narrower gap. So a place that symmetry doesn't fix is usually taken from those bands, and is only rough.", "The change that spin–orbit coupling makes to the gap is from HSE06 made self-consistent with it.", "Coordinates of k are in the reciprocal axes of the conventional cell."], "values": {"band_gap_eV": 0.82, "gap_type": "indirect", "valence_top_at": "near k = (0.3, 0.3, 0)", "conduction_bottom_at": "Γ", "least_direct_gap_eV": 1.05, "least_direct_gap_at": "near k = (0.1, 0, 0)", "band_gap_with_spin_orbit_eV": 0.77, "least_direct_gap_with_spin_orbit_eV": 0.93}, "structure": {"cell": {"a": 9.635}, "sites": [["Sc", "12a", 0.375, 0, 0.25], ["Au", "12b", 0.875, 0, 0.25], ["Sb", "16c", 0.0914, 0.0914, 0.0914]], "relaxed_in": "r²SCAN", "starting_structure": "a calculated one from the Alexandria database"}, "ground_state": {"method": "r²SCAN", "program": "dft", "energy_above_hull_meV_per_atom": 47, "band_gap_eV": 0.63, "band_gap_with_spin_orbit_eV": 0.59, "magnetic_order": "none"}, "notes_on_the_results": {"notes": ["At their nearest, the two edges' k-points lie 0.27 Å⁻¹ apart."]}, "run_times": {"this_property": ["HSE06 single point with band energies, 2 runs (20 atoms, bands at 2 k-points): 31 s (2×2×2 k-mesh) and 78 s (32 k-points) on 16 vCPUs (AMD EPYC).", "HSE06+SOC single point with band energies (20 atoms, 2×2×2 k-mesh, bands at 2 k-points): 2.4 min on 32 vCPUs (AMD EPYC).", "Together these used 1.8 vCPU-hours."]}}